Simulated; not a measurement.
{"formula": "AgCu2TaSe4", "space_group": "P-42m", "property": "point defect", "of": {"defect": "Sr on Ag's site"}, "method": {"name": "r²SCAN+rVV10 supercell at one k-point, searched from several starting structures in PBEsol, corrected for its size, and set against HSE06's band edges", "program": "VASP 6.6.1, with our DFT code for the band edges and the permittivity, and pydefect 0.10.1 for the correction"}, "notes": ["Charges from +1 to −1 were calculated, in a supercell of 48 atoms whose images lie 10.0 Å apart. There, at one mean-value k-point, away from Γ, VASP relaxed 14 defect structures with PBEsol, and then, with r²SCAN+rVV10, the best at each charge that the defect held. A relaxation stops, often at its first step in the second functional, once it is predicted to gain under 4 meV more in the first or 8 meV in the second, and that gain is counted. One that runs out of steps may have up to 50 meV left. The size correction (after Kumagai and Oba) uses a static permittivity of 6.1 to 6.7 by axis.", "Only the nearest neighbours are listed, so longer bonds may be left out.", "The remaining notes are on the crystal's structure and ground state.", "r²SCAN+rVV10 puts Cu's and Ag's filled d levels too high, so such a compound's gap is typically 0.6 to 1.1 eV too narrow, and can close."], "structure": {"cell": {"a": 5.651, "c": 6.056}, "sites": [["Ag", "1a", 0, 0, 0], ["Cu", "2f", 0.5, 0, 0.5], ["Ta", "1c", 0, 0, 0.5], ["Se", "4n", 0.2555, 0.2555, 0.2748]], "relaxed_in": "r²SCAN+rVV10", "starting_structure": "a calculated one, made by putting other elements into a structure from the Materials Project or the Crystallography Open Database and relaxing it with the learned potential PET-OMat"}, "values": {"host_band_gap_eV": 2.31, "stable_charges": [1, 0], "transition_levels": [{"charges": "+1/0", "above_valence_band_eV": 1.82, "below_conduction_band_eV": 0.49}], "formation_energy_with_fermi_level_at_valence_band_top_eV": {"+1": 1.04, "0": 2.86, "-1": 5.56}, "formation_energy_with_fermi_level_in_mid_gap_eV": 2.19, "growth_for_these_energies": {"favours_the_defect": "most", "chemical_potentials_from_elements_at_0_K_eV": {"Sr": -4.4, "Ag": 0.0}, "in_equilibrium_with": ["elemental Ag", "solid Ag₂Se from the Materials Project", "solid SrSe from the Materials Project"]}, "unpaired_electrons": {"+1": 0, "0": 1}, "capture_of_a_carrier": {"charge_before": 0, "captures": "hole", "zero_phonon_line_eV": 1.82, "relaxation_energy_eV": 0.12, "mean_phonon_energy_meV": 23, "huang_rhys_factor": 5.2, "classical_barrier_to_nonradiative_capture_eV": 6.06, "emission_peak_if_radiative_eV": 1.7, "emission_width_at_300_K_eV": 0.19}}, "ground_state": {"method": "r²SCAN+rVV10", "program": "our DFT code", "energy_above_hull_meV_per_atom": 0, "magnetic_order": "none"}, "notes_on_the_results": {"notes": ["Aligned by the mean electrostatic potential, HSE06's valence-band top lies 0.43 eV below r²SCAN+rVV10's, and its conduction-band bottom 0.21 eV above r²SCAN+rVV10's, whose gap is 1.68 eV with the supercell's settings. These values leave out spin–orbit coupling, which narrows the ground state's gap by 0.03 eV. Unless it is said below, a deep level stays put while those edges move, so its depth changes by that edge's shift.", "No negative state was found to be stable in the gap (though the crossing (0/−1) lies only 0.39 eV inside the conduction band).", "At a charge of +1, it has 5 Se at 2.82 to 3.17 Å, 2 Cu at 3.37 Å and 1 Ta at 3.39 Å, where Ag had 4 Se at 2.63 Å and 2 Ta at 3.03 Å (of which 1 Ta is now 3.98 Å away and 1 Se is now 3.84 Å away), and lies 1.9 Å off the site, and one Se atom has moved 0.8 Å away from the defect's site. At a charge of 0, with one unpaired electron and 54% of the atoms' spin on one Ta, it has 5 Se at 2.85 to 3.21 Å, 1 Ta at 3.29 Å and 2 Cu at 3.35 to 3.38 Å, where Ag had 4 Se at 2.63 Å and 2 Ta at 3.03 Å (of which 1 Ta is now 3.99 Å away and 1 Se is now 3.84 Å away), and lies 1.8 Å off the site, and one Se atom has moved 0.8 Å away from the defect's site.", "At a charge of 0 the defect can capture a hole from the valence-band top, which frees 1.82 eV. The atoms then move, by 2.2 amu^½ Å in mass-weighted distance, and give 0.12 eV to phonons, so the emission peaks at 1.70 eV. Of that relaxation, 0.02 eV is the correction for the cell's size, mostly for the ions' polarisation beyond it. The motion and its forces are only those within the cell. By the forces that set off that motion, the phonons' mean energy is 23 meV, and so the Huang–Rhys factor is 5.2. That makes the band 0.12 eV wide at half its height in the cold, and 0.19 eV at 300 K. The two states' parabolas cross 6.1 eV up, which is the classical barrier to capture without light. Any error in HSE06's gap passes into these energies. Stiff modes rule the phonons' mean energy, so the Huang–Rhys factor is a lower bound. In our tests in GaN, this method's emission peaks were 0.15 to 0.9 eV too low."], "on_the_method": {"known_error": "Twenty donors' levels were 0.15 eV from measured ones on average, but the seven deeper than 0.1 eV were 0.4 off and the worst 1.4; formation energies were 0.5 eV off for Schottky and Frenkel pairs, nearly all in halides, and a like calculation of neutral oxygen vacancies was 0.8 eV off."}}, "run_times": {"this_property": ["Our DFT code, r²SCAN single point, 2 runs (8 atoms): 6 s (48 k-points) and 15 s (192 k-points) on 4 vCPUs (AMD EPYC).", "Our DFT code, r²SCAN single point with band energies, 2 runs (8 atoms, 48 k-points): 6 s (bands at 13 k-points) and 16 s (bands at 41 k-points) on 4 vCPUs (AMD EPYC).", "Our DFT code, HSE06 single point with band energies (8 atoms, 54 k-points, bands at 8 k-points): 92 s on 16 vCPUs (Intel Xeon).", "Our DFT code, r²SCAN single point with band energies (8 atoms, 5×5×5 k-mesh, bands at 4 k-points): 7 s on 4 vCPUs (AMD EPYC).", "Our DFT code, r²SCAN DFPT Γ-point phonons, permittivity and Born charges with their ground state (8 atoms, 5×5×5 k-mesh, further k-points of its own for the field's response): 52 s on 16 vCPUs (Intel Xeon).", "pydefect, finite-size charge corrections, 19 runs: 2 to 3 s each on 4 vCPUs (AMD EPYC), summing to 40 s.", "Its runs, timed or not, include those on the perfect crystal, and any on an element, but not those behind its hull of competing phases."]}}